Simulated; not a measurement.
{"compound": "In(OtBu)3(C2H7N)", "formula": "C14H34InNO3", "g_per_mol": 379.2, "ligands_with_charges_guessed_from_their_bond_lengths": {"OtBu": "CC(C)(C)[O-], bound by 1 O in the start", "C2H7N": "CNC, bound by 1 N in the start"}, "crystal": "This packing is hypothetical. The start is the measured structure of Ga(OtBu)3(C2H7N) (at 223 K, Valet and Hoffman, 2001, doi:10.1021/cm0014177; COD 4000052), with its Ga replaced by In. A real crystal of the compound, if there is one, may pack or join in another way, which would probably make it less volatile. Some of its sites were disordered, and only one of each was kept. As it's used here, it's in P2_1/c and is made of molecules, with 4 C14H34InNO3 in a primitive cell.", "method": "Plane-wave PAW DFT in VASP 6.6.1, at 520 eV, without spin–orbit coupling. rev-vdW-DF2 relaxed the crystal, with its cell and in its starting symmetry unless a mode at Γ proved clearly unstable, and the free molecule. r²SCAN-D4, r²SCAN+rVV10 and, in all but the dearest crystals, PBE0-D4 are single points on those structures. The compound is taken to stay this crystal and to evaporate whole: melting, other crystal forms, the loss of a ligand and decomposition weren't calculated, so a value doesn't show that it can be sublimed. Each molecule is in a cube that keeps it over 9 Å from its images, with a dipole correction. The crystal's k-mesh is 2×2×1 for its energies, in a primitive cell of 10.3×12.6×14.6 Å, and repeats over at least 10.5 Å for its relaxation. PBE0's exact exchange is cut off at 7 Å in both phases. No larger or smaller molecule was tried in the vapour. Its vibrations weren't calculated, so it has no vapour pressure, and the crystal's stability is untested.", "known_errors": ["In a check against measurements, rev-vdW-DF2 met our marks for enthalpies and temperatures, but missed our mark for changes between like compounds. They're mostly halides, carbonyls, cyclopentadienyls and β-diketonates, with no amide or alkoxide. Some vibrations, single points and gases' shapes were redone after its first scores.", "On 69 measured crystals the enthalpy's mean error was 13% in rev-vdW-DF2, 13% in r²SCAN-D4, 19% in r²SCAN+rVV10 and 11% in PBE0-D4, with biases of +8%, +3%, +17% and +3%. Part of that is the measurements', as two of one compound differ by 13% on average, in the 39 that have several. In rev-vdW-DF2 the change between 92 like pairs was off by 14 kJ/mol (81% of its mean size), with the right sign in 40 of the 53 changes of 10 kJ/mol or more.", "On 29, the kelvins at which a measured pressure is reached were off by 8%, 12%, 8% and 12%, in that order of methods, and the pressures by a mean 1.0, 1.6, 1.0 and 1.7 powers of ten. For the 16 metal-organics, hypothetical packings included, log10 of the calculated pressure over the measured one averaged +1.2, +1.9, +0.1 and +2.4, and 9 M(acac)3's entropies of sublimation were 12 to 20% too high, which r²SCAN+rVV10's high enthalpies offset.", "Hypothetical packings were off by 24% in 25 enthalpies and 15% in 6 temperatures, in rev-vdW-DF2. The worst temperature, ZrBr4's, was off by -44%.", "A second DFT program, our DFT code, repeated 44 early crystals' static energies on the same structures. It differed by a mean 1.5% in r²SCAN+rVV10, but was always lower in rev-vdW-DF2: by 4 to 7% for compounds with carbon, and by up to 18% for halides.", "In small crystals, 680 eV (six tested) or finer grids (five) moved the static energies by 0.6% at most. Another 3 Å on the least vacuum and the mesh's least repeat (eleven) moved them by up to 0.3%, or 2% in SbI3. A larger cell for the vibrations moved six crystals' entropies by up to 1.6%, and their lowest optical modes by up to 7%, but in 39 whose first cell had forces of over 0.04 eV/Å it moved the entropy by up to 6%, and in 17 of those a low mode by 10 to 58%. ", "For a random 30 early molecules of over 35 atoms, a longer search of the gas's shapes, from another seed, gained at most 0.6 kJ/mol (0.3% of the static energy). "], "spin": {"net_unpaired_electrons": "0", "about": "No other spin of the crystal's own molecule was calculated."}, "sublimation": [{"change": "In(OtBu)3(C2H7N), crystal → In(OtBu)3(C2H7N), gas", "static_energy_kJ_per_mol": {"rev-vdW-DF2": 127.5, "r²SCAN-D4": 115.4, "r²SCAN+rVV10": 130.3, "PBE0-D4": 113.7, "range": "16.6 kJ/mol, 14% of their mean size"}, "enthalpy_at_298_K_kJ_per_mol_guessed_as_2RT_less": {"rev-vdW-DF2": 122.5, "r²SCAN-D4": 110.4, "r²SCAN+rVV10": 125.4, "PBE0-D4": 108.7, "range": "16.7 kJ/mol, 14% of their mean size"}}], "parts_of_the_first_static_energy_kJ_per_mol": {"parting_the_rigid_molecules_in_rev-vdW-DF2": 148.2, "their_relaxing_in_the_gas_in_rev-vdW-DF2": -20.7, "the_D4_term_of_r²SCAN-D4": 66.4, "the_D4_term_of_PBE0-D4": 105.8}, "in_rev-vdW-DF2": {"mean_bonds_Å": {"relaxed_crystal": {"In–O": 2.054, "In–N": 2.254}, "gas": {"In–O": 2.04, "In–N": 2.324}}, "crystal": {"density_g_per_cm3": 1.335, "short_contacts_between_molecules_Å": {"O···H": 1.81, "O···N": 2.85, "H···H": 2.16, "In···N": 4.16}, "space_group": "P2_1/c", "hall_symbol": "-P 2ybc", "cell_Å_and_degrees": [10.261, 12.604, 17.321, 90.0, 122.599, 90.0], "fractional_sites": "In 0.6728 0.1555 0.5198; O 0.5184 0.1553 0.5622; O 0.8647 0.0633 0.5917; O 0.6587 0.2860 0.4447; N 0.5438 0.0499 0.3958; C 0.5786 0.3329 0.6267; C 0.3457 0.2994 0.4688; C 0.3535 0.2291 0.6066; C 0.9308 0.1255 0.7431; C 0.0431 0.9598 0.7198; C 0.1197 0.1387 0.6941; C 0.9017 0.2714 0.4494; C 0.7168 0.4233 0.3754; C 0.8692 0.4043 0.5463; C 0.4501 0.2541 0.5656; C 0.9869 0.0732 0.6862; C 0.7871 0.3441 0.4551; C 0.6315 0.0462 0.3506; C 0.3857 0.0920 0.3334; H 0.6471 0.3518 0.5966; H 0.6562 0.2989 0.6955; H 0.5316 0.4083 0.6340; H 0.4137 0.3177 0.4382; H 0.2899 0.3735 0.4705; H 0.2541 0.2420 0.4249; H 0.2622 0.1714 0.5632; H 0.2973 0.3014 0.6111; H 0.4270 0.1960 0.6762; H 0.8299 0.0832 0.7345; H 0.8969 0.2088 0.7214; H 0.0225 0.1266 0.8166; H 0.9512 0.9124 0.7179; H 0.1453 0.9596 0.7903; H 0.0739 0.9214 0.6745; H 0.0840 0.2218 0.6738; H 0.1533 0.1057 0.6486; H 0.2219 0.1386 0.7650; H 0.9442 0.2081 0.5014; H 0.8458 0.2341 0.3812; H 0.0027 0.3165 0.4605; H 0.6320 0.4740 0.3781; H 0.6571 0.3801 0.3097; H 0.8065 0.4742 0.3780; H 0.7861 0.4558 0.5501; H 0.9642 0.4542 0.5544; H 0.9188 0.3486 0.6045; H 0.5768 0.9916 0.2915; H 0.7506 0.0200 0.4002; H 0.6346 0.1264 0.3266; H 0.3247 0.0463 0.2689; H 0.3931 0.1756 0.3175; H 0.3209 0.0868 0.3671; H 0.5343 0.9728 0.4152"}, "gas": {"In(OtBu)3(C2H7N)": {"search": "The learned potential OrbMol-v2 relaxed 40 shaken starts, with any groups turned, and no other isomer tried. DFT relaxed the shape that it has in the crystal's start, and the potential's lowest. They ended within 0.3 kJ/mol.", "ligand_atoms_at_bonding_distance": "In has 1 N and 3 O", "dipole_D": 3.28, "structure_Å": "In 0.103 -0.075 -0.073; O -1.166 -0.175 -1.670; O -0.255 -1.225 1.576; O 1.317 1.543 0.158; N 1.653 -1.484 -1.080; C -2.418 1.873 -1.248; C -0.553 1.820 -2.931; C -2.673 0.528 -3.356; C -1.412 -3.046 0.434; C -1.264 -2.872 2.943; C -2.688 -1.251 1.647; C 2.317 1.067 2.331; C 2.433 3.331 1.233; C 0.246 2.478 2.138; C -1.687 1.013 -2.287; C -1.401 -2.086 1.634; C 1.567 2.087 1.464; C 2.594 -2.048 -0.090; C 2.340 -0.791 -2.189; H -1.711 2.228 -0.477; H -3.209 1.286 -0.756; H -2.879 2.762 -1.709; H 0.180 2.136 -2.169; H -0.936 2.725 -3.431; H -0.037 1.206 -3.687; H -2.153 -0.116 -4.081; H -3.124 1.375 -3.897; H -3.477 -0.060 -2.887; H -0.477 -3.629 0.411; H -1.519 -2.483 -0.510; H -2.253 -3.757 0.492; H -1.228 -2.177 3.794; H -0.330 -3.456 2.936; H -2.110 -3.564 3.085; H -3.582 -1.884 1.765; H -2.789 -0.696 0.699; H -2.657 -0.529 2.478; H 1.705 0.162 2.481; H 3.264 0.785 1.843; H 2.554 1.482 3.325; H 2.686 3.823 2.186; H 1.896 4.049 0.595; H 3.367 3.049 0.724; H -0.311 3.181 1.498; H 0.416 2.958 3.115; H -0.376 1.582 2.312; H 3.276 -2.781 -0.553; H 2.024 -2.517 0.723; H 3.188 -1.226 0.332; H 1.593 -0.475 -2.929; H 3.087 -1.443 -2.672; H 2.839 0.102 -1.787; H 1.072 -2.238 -1.464"}}}, "doubts": ["In is larger than Ga, and has few and small ligands here, so the real compound may well form bridges, and be far less volatile."], "run_times": ["r²SCAN single point on a molecule, to choose its spin, in VASP (53 atoms): 96 s on 16 vCPUs (AMD EPYC).", "rev-vdW-DF2 relaxation of a crystal and its cell in VASP (212 atoms): 1,179 s on 32 vCPUs (AMD EPYC).", "single points on a crystal, up to r²SCAN+rVV10, in VASP (212 atoms): 736 s on 32 vCPUs (Intel Xeon).", "single points on a crystal, up to PBE0, in VASP (212 atoms): 1,957 s on 32 vCPUs (AMD EPYC).", "rev-vdW-DF2 single point on a molecule in its crystal's shape, in VASP (53 atoms): 100 s on 16 vCPUs (AMD EPYC).", "a search of a molecule's shapes, with the learned potential OrbMol-v2 (53 atoms): 241 s on 8 vCPUs (AMD EPYC).", "rev-vdW-DF2 relaxation of a molecule in VASP, 2 runs (53 atoms): 557 to 1,942 s each on 16 vCPUs (AMD EPYC).", "single points on a molecule, up to r²SCAN+rVV10, in VASP (53 atoms): 380 s on 16 vCPUs (Intel Xeon).", "single points on a molecule, up to PBE0, in VASP (53 atoms): 459 s on 16 vCPUs (AMD EPYC)."]}